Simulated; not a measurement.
{"formula": "YSc3Ga2", "space_group": "Pmc2_1", "property": "electric field gradients and quadrupole couplings", "method": {"name": "r²SCAN", "program": "dft", "known_error": "In our tests on 74 crystals, none a known magnet or with a U, 83 quadrupole couplings lay typically 10% from the measured ones, but small ones can be far off, and in four salts with nearly degenerate d orbitals Fe's Mössbauer splittings were mostly 1.6 to 3 times too large."}, "notes": ["The gradients are for atoms at rest. Vzz is the tensor's principal value of largest size. A coupling is the size of eQVzz/h, for the isotope's tabulated quadrupole moment Q (Stone, IAEA, INDC(NDS)-0833, 2021). A site's number counts its element's sites in the structure's order.", "The gradients are those of the magnetic state, whose order, uneven filling of the orbitals or slight distortion can give a site a gradient or an asymmetry that the structure's symmetry forbids. Where it makes a site's atoms differ, the largest is given. An NQR line leaves out the hyperfine field of that order, which would split it.", "The remaining notes are on the crystal's structure and ground state.", "r²SCAN can give a metal moments that are too large, or that the real one lacks, and can choose the wrong order."], "caution": "Some of these results are doubtful; see the notes after them.", "structure": {"cell": {"a": 4.175, "b": 8.719, "c": 7.494}, "sites": [["Y", "2a", 0, 0.0844, 0], ["Sc", "2a", 0, 0.3205, 0.3928], ["Sc", "2b", 0.5, 0.1918, 0.6697], ["Sc", "2b", 0.5, 0.4201, 0.0616], ["Ga", "2a", 0, 0.384, 0.7695], ["Ga", "2b", 0.5, 0.1219, 0.2927]], "relaxed_in": "r²SCAN", "starting_structure": "a calculated one from the Alexandria database"}, "values": {"sites": {"Y": {"Vzz_1e21_V_per_m2": 2.64, "asymmetry": 0.97}, "Sc1": {"Vzz_1e21_V_per_m2": -1.46, "asymmetry": 0.33, "isotope": "45Sc", "quadrupole_coupling_size_MHz": 7.75, "highest_NQR_line_MHz": 1.64}, "Sc2": {"Vzz_1e21_V_per_m2": -1.23, "asymmetry": 0.23, "isotope": "45Sc", "quadrupole_coupling_size_MHz": 6.52, "highest_NQR_line_MHz": 1.39}, "Sc3": {"Vzz_1e21_V_per_m2": -0.86, "asymmetry": 0.23, "isotope": "45Sc", "quadrupole_coupling_size_MHz": 4.59, "highest_NQR_line_MHz": 0.978}, "Ga1": {"Vzz_1e21_V_per_m2": -2.32, "asymmetry": 0.08, "Vzz_axis": "at 25° to its shortest bond (to Sc)", "isotope": "69Ga", "quadrupole_coupling_size_MHz": 9.58, "highest_NQR_line_MHz": 4.79}, "Ga2": {"Vzz_1e21_V_per_m2": -2.55, "asymmetry": 0.13, "Vzz_axis": "at 54° to its shortest bond (to Sc)", "isotope": "69Ga", "quadrupole_coupling_size_MHz": 10.5, "highest_NQR_line_MHz": 5.29}}}, "ground_state": {"method": "r²SCAN", "program": "dft", "energy_above_hull_meV_per_atom": 30, "magnetic_order": "ferromagnetic"}, "notes_on_the_results": {"notes": ["By Löwdin's projections, Ga1's p orbital along the axis of Vzz holds 1.03 electrons, and the two across it 1.01 each on average; Ga2's p orbital along the axis of Vzz holds 1.03 electrons, and the two across it 0.98 each on average. These counts move charge from anions to cations, so they compare only between sites with like neighbours, and to about 0.03 electron. In our tests an imbalance of under 0.2 electron followed the gradient poorly.", "At Y, Sc1, Sc2 and Sc3, a coarser mesh of k-points may change the gradient by up to a quarter, or by 0.04 × 10²¹ V/m² where it is small.", "Where the asymmetry is near 1, Vzz's sign and axis say little.", "The remaining notes are on the crystal's structure and ground state.", "The crystal's relaxation moved far from the starting structure."]}, "run_times": {"this_property": ["r²SCAN single point with electric field gradients, 2 runs (12 atoms, spin-polarised): 91 s (320 k-points) and 99 s (660 k-points) on 16 vCPUs (Intel Xeon).", "r²SCAN single point (12 atoms, 320 k-points, spin-polarised): 79 s on 16 vCPUs (Intel Xeon).", "Together these used 72 vCPU-minutes."]}}